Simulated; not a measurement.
{"formula": "RbPt2S3", "space_group": "P-3m1", "property": "spin–orbit splittings at the band edges", "method": {"name": "r²SCAN with spin–orbit coupling", "program": "dft", "known_error": "In our tests on 11 semiconductors with no atom heavier than tellurium, r²SCAN's split-off energies were typically 5% under the measured ones (in Carrier and Wei, arXiv:cond-mat/0403409), while its gaps are usually too narrow, and its spin splittings have had only one test against measurement (Sakano et al., arXiv:1205.3005)."}, "notes": ["The bands, and so the gap, were made self-consistent with spin–orbit coupling, with no atom moved.", "The crystal has an inversion, which with time reversal keeps every level twofold, so no band's spins are split.", "The remaining notes are on the crystal's structure and ground state.", "The gap in r²SCAN+rVV10 is typically 20 to 30% too narrow, by our tests."], "structure": {"cell": {"a": 7.069, "c": 6.64}, "sites": [["Rb", "2d", "1/3", "2/3", 0.4144], ["Pt", "1a", 0, 0, 0], ["Pt", "3e", 0.5, 0, 0], ["S", "6i", 0.1697, 0.8303, 0.8226]], "relaxed_in": "r²SCAN+rVV10", "starting_structure": "a calculated one, made by putting other elements into a structure from the Materials Project or the Crystallography Open Database and relaxing it with the learned potential PET-OMat"}, "values": {"r²SCAN_gap_without_the_coupling_eV": 1.54, "r²SCAN_gap_with_the_coupling_eV": 1.45, "valence_top_at": "Γ", "conduction_bottom_at": "L", "valence_spin_splitting_meV": 0, "valence_spin_splitting_coefficient_α_eV_Å": 0, "conduction_spin_splitting_meV": 0, "conduction_spin_splitting_coefficient_α_eV_Å": 0}, "ground_state": {"method": "r²SCAN+rVV10", "program": "dft", "energy_above_hull_meV_per_atom": 0, "magnetic_order": "none"}, "notes_on_the_results": {"notes": ["Without the coupling, neither edge is a threefold level that lies clear of the other bands, so no split-off energy is given."]}, "run_times": {"this_property": ["r²SCAN single point, 2 runs (12 atoms): 10 s (48 k-points) and 15 s (144 k-points) on 4 vCPUs (Intel Xeon).", "r²SCAN single point with band energies, 4 runs (12 atoms, 48 k-points): from 12 s (bands at 11 k-points) to 23 s (bands at 41 k-points) on 4 vCPUs (Intel Xeon), summing to 67 s.", "r²SCAN+SOC single point with band energies (12 atoms, 48 k-points, with a search for the band edges over many further k-points): 36 s on 16 vCPUs (Intel Xeon).", "Together these used 16 vCPU-minutes."]}}